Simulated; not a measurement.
{"formula": "MnCuSb2", "space_group": "Amm2", "property": "optical response and colour of a metal", "method": {"name": "r²SCAN", "program": "dft", "known_error": "In our tests on 21 metals, its reflectance near 633 nm missed the measured one by 4 percentage points in the median, but by 19 to 28 in copper, TiN and AuAl₂, and in an earlier test by 38 in VN."}, "notes": ["The spectrum is that of independent particles, without local fields or spin–orbit coupling. The free electrons' damping isn't calculated, but taken as 0.1 eV. The transitions between bands are smeared by 0.1 eV, and their lifetimes, which would smooth peaks and dips, are left out.", "A reflectance is a flat surface's at normal incidence, and the colour is that of its mirror reflection in daylight. They and ε are means over polarisations. The film is free-standing and has that mean ε, and the sunlight is AM1.5G. The sphere is far smaller than the wavelength, and a value for a range is a mean over photon energy. The dip is the lowest clear local minimum from 390 to 750 nm, and its place is only rough.", "r²SCAN puts the filled d bands of Cu too high, so any transitions from them begin too low, in a true metal by some tenths of an eV. These are the figures of the magnetic order that is given, and can change much with that order. The plasma energy and colour can be far off if the moments are false.", "The lowest plasmon is taken as the first energy at which ε₁ rises through zero with an ε₂ under 2, or under 5 if that zero is sharp. The strongest peak of energy loss can lie far higher. Over 8 eV ε₁ often grazes zero, so the plasmon can be many eV wide, and another zero could have counted. Its energy hasn't been tested against measurement.", "The remaining notes are on the crystal's structure and ground state.", "r²SCAN can give a metal moments that are too large, or that the real one lacks, and can choose the wrong order."], "caution": "The crystal's structure or ground state is in some doubt; see the notes after the results.", "values": {"unscreened_plasma_energy_of_free_electrons_eV": 6.85, "least_unscreened_plasma_energy_over_polarisations_eV": 6.78, "polarisation_of_plasmon_and_onset": "none, as they are those of the mean ε", "lowest_plasmon_eV": 16.08, "interband_onset_eV": null, "reflectance_percent": {"450 nm": 57, "550 nm": 62, "633 nm": 67, "650 nm": 67}, "permittivity_at_633_nm": {"ε1": -12, "ε2": 21}, "dip_in_reflectance": {"wavelength_nm": 480, "reflectance_percent": 55}, "interband_ε2": {"0.5 eV": 62, "0.75 eV": 49, "1 eV": 34, "1.25 eV": 26, "1.5 eV": 25, "2 eV": 20, "3 eV": 15, "5 eV": 7.6}, "plasmonic_quality_−ε1/ε2_at_633_nm": 0.55, "colour_CIELAB": {"L*": 83, "a*": 3, "b*": 5, "C*": 5}, "sunlight_absorbed_by_an_opaque_piece_percent": 31, "daylight_through_a_10_nm_film_percent": 23, "width_of_hyperbolic_range_eV": 0.0, "absorption_of_a_small_sphere_in_water_um2_per_um3": {"400 to 700 nm": 14, "700 to 1350 nm": 4.0}, "mean_interband_ε2_from_800_to_2500_nm": 37}, "structure": {"cell": {"a": 4.019, "b": 3.832, "c": 10.111}, "sites": [["Mn", "2a", 0, 0, 0], ["Cu", "2b", 0.5, 0, 0.1702], ["Sb", "2a", 0, 0, 0.7183], ["Sb", "2b", 0.5, 0, 0.4397]], "relaxed_in": "r²SCAN", "starting_structure": "a calculated one from the Alexandria database"}, "ground_state": {"method": "r²SCAN", "program": "dft", "energy_above_hull_meV_per_atom": 150, "magnetic_order": "ferromagnetic"}, "notes_on_the_results": {"notes": ["The free electrons' plasma energy is 6.85 eV (6.9 along a, 6.9 along b and 6.8 along c). With the transitions between bands, the lowest plasmon lies at 16.08 eV, where the mean ε₁ rises through zero and ε₂, with the free electrons' part, is 0.45.", "The mean ε₂ of the transitions between bands is already over 1 at 0.3 eV, the lowest energy that is looked at, so no onset is given. A clear window, in which it stays under 1 just above the plasmon, is looked for only where the plasmon lies under 5 eV.", "At 633 nm, depending on the polarisation, it reflects 64% along a, 64% along b and 72% along c, a contrast of 8 points.", "The absorption of a small sphere of it in water has no strong, clear peak between 0.5 and 5 eV, but rises to 69 μm² per μm³ by 5 eV. The sphere's plasmon needs ε₁ near −3.5 and a small ε₂.", "From 2.53 eV to 2.70 eV, ε₁ is negative for one polarisation and positive for another. But to count as hyperbolic it has to be larger in size than ε₂ in both, and no such range is 0.05 eV wide. Within that stretch it comes nearest at 2.60 eV, where ε is 1.2 + 15i along a, −6.5 + 18i along b and −5.1 + 17i along c.", "The remaining notes are on the crystal's structure and ground state.", "Another structure of this formula, one built by analogy in space group P-3m1, lies 105 meV per atom below the crystal."]}, "run_times": {"this_property": ["r²SCAN single point with independent-particle optics (4 atoms, 3,024 k-points, 1,512-point k-mesh for the optics, 65 bands, k·p interpolation between the k-points, spin-polarised): 1.9 min on 16 vCPUs (Intel Xeon)."]}}